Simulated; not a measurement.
{"formula": "YAlO3", "space_group": "Pnma", "property": "the elastic constants, and the bulk, shear and Young's moduli, in HSE06+D3", "method": {"name": "small strains in HSE06, starting from the crystal as relaxed in HSE06+D3", "program": "dft", "run_in": "HSE06+D3", "as_run": ["The DFT code strained the relaxed crystal in HSE06+D3. Its stresses are corrected for a coarse k-mesh by runs of r²SCAN+rVV10."], "in_general": "The crystal is relaxed in HSE06, with D3 dispersion if its ground state is in HSE06+D3 or has layers, chains or molecules, and strained slightly along each independent direction, in its magnetic order. Each cell's atoms are relaxed on a coarse k-mesh, and r²SCAN's change of stress on a fine one corrects for that, except in magnetic, correlated or nearly gapless insulators. The moduli are Hill's means at 0 K. The DFT code relaxes the crystal and each strained cell's atoms, and gives the stresses. Our own scripts combine them and fit the constants."}, "notes": ["The DFT code strained the relaxed crystal in HSE06+D3. Its stresses are corrected for a coarse k-mesh by runs of r²SCAN+rVV10."], "structure": {"cell": {"a": 5.275, "b": 7.303, "c": 5.129}, "sites": [["Y", "4c", 0.0533, 0.25, 0.4878], ["Al", "4a", 0, 0, 0], ["O", "4c", 0.4789, 0.25, 0.584], ["O", "8d", 0.2062, 0.5441, 0.7056]], "relaxed_in": "HSE06+D3", "starting_structure": "a calculated one from the Materials Project"}, "values": {"bulk_modulus_in_HSE06+D3_in_GPa": 220, "shear_modulus_in_HSE06+D3_in_GPa": 133, "Young's_modulus_in_HSE06+D3_in_GPa": 332}, "notes_on_the_results": {"notes": ["Elastic constants in GPa (atoms relaxed under strains of about 1%, x along a and y in the plane of a and b): C₁₁ = 332, C₁₂ = 141, C₁₃ = 141, C₂₂ = 384, C₂₃ = 153, C₃₃ = 405, C₄₄ = 154, C₅₅ = 116, C₆₆ = 179.", "A polycrystal, by Hill's mean: bulk modulus 220 GPa, shear modulus 133 GPa, Young's modulus 332 GPa, Poisson's ratio 0.25.", "Held at the hybrid's lattice and not its own, and with its atoms relaxed, r²SCAN+rVV10 gives a bulk modulus of 234 GPa and a shear modulus of 134 GPa."]}, "run_times": {"this_calculation": ["r²SCAN+rVV10 relaxation in a fixed cell for the elastic constants, 7 runs (20 atoms, 96 k-points): from 8 s (4 steps) to 26 s (5 steps) on 16 vCPUs, summing to 89 s.", "HSE06+D3 relaxation in a fixed cell for the elastic constants, 6 runs (20 atoms, 3×3×3 k-mesh): from 13 s (3 steps) to 33 s (4 steps) on 16 vCPUs, summing to 2.3 min.", "r²SCAN+rVV10 single point for the elastic constants, 6 runs (20 atoms, 3×3×3 k-mesh): 5 to 6 s each on 4 vCPUs (Intel Xeon), summing to 32 s.", "r²SCAN+rVV10 single point for the elastic constants, 6 runs (20 atoms, 96 k-points): 4 to 14 s each on 16 vCPUs, summing to 37 s.", "Together these used 72 vCPU-minutes."]}}